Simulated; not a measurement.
{"formula": "CaGe2VO7", "space_group": "C2", "property": "surface energy and band edges", "of": {"face": "(1 1 0)", "terminations": ["O, with O at 0.25 Å and V at 0.39 Å beneath it as cut", "O, with O at 0.32 Å and Ca at 0.88 Å beneath it as cut"]}, "method": {"name": "r²SCAN+U (U = 1 eV on V) on a slab", "program": "dft"}, "notes": ["The cut breaks 7.9 Ca–O (2.25 to 2.64 Å) and 7.9 V–O (1.85 to 2.04 Å) bonds per nm², for the two new faces together.", "The slab's two sides differ, so its energy and stress are their means, and any pair of numbers is in the order of the terminations.", "In the slab, the orbitals that have a U started from the crystal's own filling. The free atoms were slightly shaken. The outer ions' other fillings weren't searched, and one may lie lower.", "The slab is bare and stoichiometric. A learned potential (PET-OMat) chose its cut and starting positions, from which r²SCAN+U relaxed it, with its middle held.", "The remaining notes are on the crystal's structure and ground state.", "r²SCAN+U can choose the wrong magnetic order, or give one to a crystal that really has none.", "A U can give moments to a compound with one d electron that really has none, as it does the metal SrVO₃, and VO₂, whose ions really pair."], "caution": "Some of these results are doubtful; see the notes after them.", "structure": {"cell": {"a": 6.785, "b": 8.43, "c": 4.732, "beta": 99.27}, "sites": [["Ca", "2a", 0, 0, 0], ["Ge", "4c", 0.2238, 0.274, 0.4265], ["V", "2a", 0, 0.5997, 0], ["O", "2b", 0, 0.1833, 0.5], ["O", "4c", 0.1105, 0.7839, 0.257], ["O", "4c", 0.177, 0.4488, 0.2334], ["O", "4c", 0.2104, 0.6221, 0.7995]], "relaxed_in": "r²SCAN+U (U = 1 eV on V)", "starting_structure": "a calculated one from the Alexandria database", "slab": {"atoms": 44, "thickness_A": 10.5, "surface_cell": {"a": 6.82, "b": 7.54, "gamma": 97.7}}}, "values": {"mean_surface_energy_J_per_m2": null, "ionisation_energy_eV": null, "electron_affinity_eV": null}, "ground_state": {"method": "r²SCAN+U", "program": "dft", "energy_above_hull_meV_per_atom": 63, "magnetic_order": "ferromagnetic"}, "notes_on_the_results": {"notes": ["The slab, or the cell that it's set against, may not have kept the crystal's state of spins and orbitals, since the slab has under a quarter of that cell's gap. So its figures are unreliable, and none is given as a value."], "on_the_method": {"known_error": "None applies, since it gives no value."}}, "run_times": {"this_property": ["The learned potential PET-OMat, first guess at the structure, which DFT may not use (11 atoms): 10 s on 4 vCPUs (AMD EPYC).", "The learned potential PET-OMat, screening and relaxations of candidate slabs, 5 runs (at most 96 atoms): from 1.8 min (1 face) to 12 min (13 faces) on 16 vCPUs, summing to 21 min.", "r²SCAN+U single point, 29 runs (spin-polarised): from 16 s (22 atoms, 45 k-points) to 35 min (110 atoms, 50 k-points, cell with vacuum) on 16 vCPUs, summing to 2.5 h.", "r²SCAN+U single point, 4 runs (11 atoms, spin-polarised): from 21 s (90 k-points) to 41 s (96 k-points) on 4 vCPUs, summing to 1.9 min.", "r²SCAN+U single point (55 atoms, 80 k-points, spin-polarised, cell with vacuum): 25 min on 32 vCPUs (Intel Xeon).", "r²SCAN+U relaxation in a fixed cell, 7 runs (spin-polarised): from 21 s (22 atoms, 45 k-points, 6 steps) to 6.0 min (44 atoms, 30 k-points, cell with vacuum, 6 steps) on 16 vCPUs, summing to 14 min.", "r²SCAN+U single point with band energies (55 atoms, 16 k-points, bands at 38 k-points, spin-polarised, cell with vacuum): 2.3 min on 16 vCPUs (AMD EPYC).", "r²SCAN+U single point with band energies (11 atoms, 54 k-points, bands at 1 k-point, spin-polarised): 15 s on 4 vCPUs (AMD EPYC).", "HSE06 single point with band energies (11 atoms, 54 k-points, bands at 6 k-points, spin-polarised): 32 s on 16 vCPUs (AMD EPYC).", "HSE06 single point (33 atoms, 9 k-points, spin-polarised, cell with vacuum): 9.7 min on 16 vCPUs (AMD EPYC).", "Together these used 67 vCPU-hours.", "These runs were for 8 cuts of its faces together."]}}